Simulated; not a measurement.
{"formula": "Ti3O5", "space_group": "P1", "property": "band gap", "method": {"name": "HSE06, without phonons or spin–orbit coupling", "program": "dft", "known_error": "In our tests on seven magnetic oxides of Ti or V, HSE06's gap was 0.9 to 2.2 eV wider than the measured one."}, "notes": ["Whether the gap is direct is judged in the zone of the magnetic cell, which is twice as large as the crystal's primitive cell and folds its bands.", "HSE06 can hold up moments and open a false gap in a compound that is really a metal, as many with one d electron or a mixed valence are.", "The remaining notes are on the crystal's structure and ground state.", "r²SCAN+U can choose the wrong magnetic order, or give one to a crystal that really has none.", "A U can give moments to a compound with one d electron that really has none, as it does the metal SrVO₃, and VO₂, whose ions really pair.", "With a U, an order of the d orbitals can distort a crystal far more than it really does."], "structure": {"cell": {"a": 3.82, "b": 5.309, "c": 9.997, "alpha": 90.74, "beta": 90.08, "gamma": 110.86}, "sites": [["Ti", "1a", 0, 0, 0], ["Ti", "1a", 0.0022, 0.006, 0.3739], ["Ti", "1a", 0.2737, 0.5471, 0.8732], ["Ti", "1a", 0.2776, 0.5465, 0.4974], ["Ti", "1a", 0.3276, 0.659, 0.1865], ["Ti", "1a", 0.9414, 0.8871, 0.6855], ["O", "1a", 0.0745, 0.1655, 0.5519], ["O", "1a", 0.0943, 0.1901, 0.8189], ["O", "1a", 0.1799, 0.3534, 0.3154], ["O", "1a", 0.1875, 0.3722, 0.0502], ["O", "1a", 0.3646, 0.733, 0.6936], ["O", "1a", 0.4377, 0.8744, 0.0079], ["O", "1a", 0.4532, 0.9068, 0.3669], ["O", "1a", 0.825, 0.6502, 0.5013], ["O", "1a", 0.8248, 0.6502, 0.865], ["O", "1a", 0.9045, 0.8129, 0.1926]], "relaxed_in": "r²SCAN+U (U = 1.4 eV on Ti)", "starting_structure": "a calculated one from the Materials Project"}, "values": {"band_gap_eV": 1.29, "gap_type": "indirect", "least_direct_gap_eV": 1.41, "sizes_of_the_largest_moments_within_atomic_spheres_μB": {"Ti": 0.67}}, "measured": ["Measured on Ti3O5 (C2/m): band gap 0.3 eV (single crystal, 295 K, onset of optical conductivity from polarized reflectivity).", "Measured on Ti3O5 (C2/m): band gap 0.14 eV."], "ground_state": {"method": "r²SCAN+U", "program": "dft", "energy_above_hull_meV_per_atom": 0, "band_gap_eV": 0.6, "magnetic_order": "antiferromagnetic"}, "notes_on_the_results": {"notes": ["The remaining notes are on the crystal's structure and ground state.", "The crystal's structure is within 0.1 Å of space group Cm.", "The crystal's relaxation began in space group C2/m with 16 atoms in the primitive cell, and didn't keep that symmetry."]}, "run_times": {"this_property": ["HSE06 single point with band energies (32 atoms, 24 k-points, bands at 3 k-points, spin-polarised): 31 min on 16 vCPUs (AMD EPYC)."]}}